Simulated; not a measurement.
{"formula": "YOF", "space_group": "R-3m", "property": "core-level binding energy in X-ray photoemission", "of": {"line": "Y 3d5/2"}, "method": {"name": "HSE06 without the valence electrons' spin–orbit coupling, with a core electron taken out of one atom in a supercell of 72 atoms, and the valence electrons relaxed (ΔSCF)", "program": "dft", "known_error": "In our tests without moments, this calculation in HSE06 put 15 measured lines of elements past Ti too low by 0.4 to 2.8 eV, so only differences between one element's crystals should be set against measurements."}, "notes": ["The hole leaves the supercell charged. The DFT code adds 0.65 eV for its periodic images, with the electrons' permittivity of 3.1 to 3.3 that it gives in r²SCAN.", "Counted from the valence band's top, an energy tells as much of that top as of the atom's charge, and a spectrum that is counted from the Fermi level would lie higher.", "The energies are the calculation's own, with no measured line to set their scale. In the supercell, the DFT code's search for a lower state of the electrons was off. Satellites, vibrations and surfaces are left out.", "The remaining notes are on the crystal's structure and ground state.", "The gap in r²SCAN is typically 20 to 30% too narrow, by our tests."], "values": {"binding_energy_from_the_valence_band_top_eV": 153.41, "counted_from": "the valence band's top"}, "structure": {"cell": {"a": 3.797, "c": 18.905}, "sites": [["Y", "6c", 0, 0, 0.2415], ["O", "6c", 0, 0, 0.1213], ["F", "6c", 0, 0, 0.3696]], "relaxed_in": "r²SCAN", "starting_structure": "a measured one from the Crystallography Open Database"}, "ground_state": {"method": "r²SCAN", "program": "dft", "energy_above_hull_meV_per_atom": 0, "magnetic_order": "none"}, "notes_on_the_results": {"notes": ["The same calculation in plain r²SCAN gives 155.43 eV. Part of that difference is the core's own, and alike in all of the element's crystals."]}, "run_times": {"this_property": ["HSE06 single point (6 atoms, 96 k-points): 14 s on 16 vCPUs (AMD EPYC).", "r²SCAN DFPT permittivity and Born charges with their ground state (6 atoms, 108 k-points, 108-point k-mesh for the density and further k-points of its own for the field's response): 10 s on 4 vCPUs (AMD EPYC).", "pydefect, image-charge correction: 2 s on 4 vCPUs (AMD EPYC).", "HSE06 ΔSCF core-level binding energy from a ground state and a spin-polarised core-hole run (72 atoms, 8 k-points): 37 min on 32 vCPUs (AMD EPYC).", "r²SCAN single point (6 atoms, 96 k-points): 9 s on 4 vCPUs (AMD EPYC).", "r²SCAN ΔSCF core-level binding energy from a ground state and a spin-polarised core-hole run (72 atoms, 8 k-points): 90 s on 16 vCPUs (AMD EPYC).", "Together these used 20 vCPU-hours."]}}